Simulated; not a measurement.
{"formula": "NiZn2", "space_group": "Cmcm", "property": "orbital make-up of the electronic states", "method": {"name": "r²SCAN, with Löwdin's projections of the states", "program": "our DFT code", "known_error": "In our tests on 61 crystals, our DFT code and VASP agreed within 0.05 eV on a centre and 1 point on a share nine times in ten, but another choice of orbitals often changes a share by 10 to 60% of itself, and typically moves a centre by 0.1 eV, or by 0.3 for an early metal's d and 0.7 for a metal's p."}, "notes": ["Our DFT code projects the states on free atoms' orbitals, made orthogonal by Löwdin's method, and our own script averages over energy, so counts and shares are approximate.", "A shell's centre is the mean energy of the middle 80% of its filled states, over all its element's atoms, and its marks are the means around their 10% and 90% points. Its count includes its share of the bonds, so a formally empty shell has one too.", "In our tests against measurement (in arXiv:1505.05245 and arXiv:2007.11150), r²SCAN put the d states of Zn and Cd 1.6 to 3.2 eV too high.", "Energies are from the Fermi level, and states are counted down to −12 eV, or −17 for Zn 3d. A shell may have gaps between its marks, so its centre is a mean and needn't be a level. Weight in a distant band can pull a mark far out, and the centre too.", "Densities of states are of both spins, and are converged to about 5%, except beside narrow peaks and in dips. Those at the Fermi level are averaged over about 0.1 eV, so beside a steep edge they take in its tail."], "caution": "Some of these results are doubtful; see the notes after them.", "structure": {"cell": {"a": 3.329, "b": 11.558, "c": 3.819}, "sites": [["Ni", "4c", 0, 0.0861, 0.25], ["Zn", "4c", 0, 0.424, 0.25], ["Zn", "4c", 0, 0.7519, 0.25]], "relaxed_in": "r²SCAN", "starting_structure": "a calculated one from the Alexandria database"}, "values": {"filled_shells": {"Ni 3d": {"electrons_per_atom": 9.1, "centre_eV": -1.73, "lower_mark_eV": -3.2, "upper_mark_eV": -0.9}, "Zn 3d": {"electrons_per_atom": 10.0, "centre_eV": -7.68, "lower_mark_eV": -8.4, "upper_mark_eV": -7.0}}, "states_at_the_fermi_level_per_eV_per_atom": 0.29, "mean_states_per_eV_per_atom_in_ranges_from_the_fermi_level": {"−1.5 to 0 eV": 1.06, "−0.3 to 0 eV": 0.33, "0 to 0.3 eV": 0.27, "0 to 1.5 eV": 0.27}, "shares_at_the_fermi_level_percent": {"Ni 3d": 45, "Zn 3d": 2, "the rest": 53}, "states_at_the_fermi_level_per_eV_per_atom_of_its_element": {"Ni 3d": 0.4, "Zn 3d": 0.008}}, "ground_state": {"method": "r²SCAN", "program": "our DFT code", "energy_above_hull_meV_per_atom": 31, "magnetic_order": "none"}, "notes_on_the_results": {"notes": ["Within 1.5 eV of the Fermi level the density of states, per eV and atom and averaged over about 0.1 eV, is highest (2.99) at −1.35 eV. It stays above half of that from −1.78 to −1.12 eV, which reaches beyond those 1.5 eV. Within 1.5 eV of the Fermi level it is lowest (0.20) at the upper end of that range.", "The rest of the states lies in shells that aren't named, such as most elements' outer s, or in no orbital, as between the atoms. At the Fermi level it is so large that the named shells are a poor description. Most metals' empty p shells aren't projected on, so their neighbours' counts and shares take in part of that weight."]}, "run_times": {"this_property": ["Our DFT code, r²SCAN single point with density of states (6 atoms, 1,089 k-points, 7,497-point k-mesh for the density of states): 22 s on 16 vCPUs (AMD EPYC)."]}}